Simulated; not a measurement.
{"material": "ZrGa on AlN(000-1)", "family": "contacts to nitride semiconductors", "design": {"semiconductor": "AlN", "face": "(000-1)", "contact": "ZrGa"}, "name": "ZrGa on AlN(000-1)", "semiconductor": "AlN", "semiconductor_face": "(000-1)", "contact": "ZrGa", "contact_structure": "relaxed from COD 1522708", "contact_space_group": "I4_1/amd", "spin": "none, so any magnetic order is left out", "terminating_element": null, "segregated_element": null, "method": "Periodic cells of alternating semiconductor and contact, each with two interfaces and its own orientation of the contact, which takes the strain. The learned potential PET-MAD chose each cell's endings and arrangement. Our DFT code then relaxed all but the semiconductor's middle in r²SCAN (PAW, 480 eV). A barrier joins r²SCAN's Fermi level to the bulk's HSE06 band edges through the electrostatic potential in that middle, with spin–orbit coupling in the valence edge. It is the named face's, and the interface energy is the mean of that face's and the opposite one's. The interface energy is against the bulk semiconductor and the strained contact, whose strain energy is the learned potential's, at the chemical potentials given, which are in the middle of any range that is left free, and against the pure element for any added atoms. That with no reservoir has each cell at the potentials that favour it least, of those that the two crystals allow. A relaxation has settled once its forces are under 0.12 eV/Å and the next step promises under 0.03 eV, or once they are under 0.35 eV/Å and two steps have gained under 0.03 eV.", "check_against_measurements": {"summary": "This method failed its comparison with measurements on such contacts. Against published electron barriers of 13 contacts on GaN and AlN, it was 1.16 eV off (root mean square), though studies of n-type and p-type layers differ by more than that among themselves. Within one study, the difference between two contacts was 1.00 eV off, which is worse than the 0.42 eV of predicting none. AlGaN₂, BN, most compounds and interface energies are unchecked. That comparison came before the search was made to favour stoichiometric faces, and a rerun of most of its cases was still worse than predicting none. The calculated gaps of GaN and AlN are 3.15 and 5.61 eV, against a measured 3.43 (Liu et al., MRS Proceedings) and 6.02 (Physical Review B 82, 075208, 2010). So these values are this method's, and aren't known to be a real contact's.", "properties": {}}, "notes": ["on this polar face the barrier is rough, as the potential's slope in the semiconductor's middle is followed in a straight line to the face", "every interface is clean and at 0 K; the search lets the outer 3 to 4 Å of each crystal mix, which for a reactive metal can take up most or all of the contact, as that may be only 11 Å thick", "the search is short and can miss the lowest arrangement, and the barriers have no image lowering or band bending", "the k-mesh is shifted to leave out the zone's centre, so states at a band's very edge aren't sampled; a negative barrier means that the Fermi level lies in the band, and its size is rough", "VASP supplied the band edges' small steps from the k-mesh to the true extrema, and the spin–orbit shift", "in choosing the cells, any more or less N than a stoichiometric face has was priced at whichever end of the semiconductor's range of chemical potentials favours it least", "the search could add or remove outer atoms, so the element that meets the contact needn't be the one that usually ends this face"], "electron_barrier_eV": 2.73, "hole_barrier_eV": 2.87, "hse06_band_gap_eV": 5.61, "interface_energy_J_per_m2": 1.94, "interface_energy_with_no_reservoir_J_per_m2": 1.94, "values_are": "means over the cells", "cells_without_a_result": 0, "barrier_standard_error_eV": 0.19, "barrier_standard_error_is": "from the 0.27 eV by which such a contact's cells usually scatter", "chemical_potentials_against_the_elements_eV": {"Al": -1.63, "N": -1.63, "Zr": -0.73, "Ga": -0.73}, "cells": [{"contact_face": "(001)", "contact_strains_percent": [2.1, -1.8], "area_angstrom2": 75.2, "formula": "Al81Ga35N81Zr35", "electron_barrier_eV": 2.8, "hole_barrier_eV": 2.81, "interface_energy_J_per_m2": 1.94, "rough_electron_barrier_at_the_opposite_face_eV": 2.45, "k_mesh": [6, 2, 1], "largest_force_eV_per_angstrom": 0.066, "relaxation_settled": true, "thickest_mixed_layer_angstrom": 0.0, "contact_atoms": 70, "contact_atoms_over_3.6_angstrom_from_the_semiconductors": 50, "structure_from_the_learned_potential": {"lattice_angstrom": [[4.659, 2.69, 0.0], [-9.318, 10.759, 0.0], [5.928, -3.599, 40.912]], "species": ["Zr", "Zr", "Zr", "Zr", "Zr", "Zr", "Zr", "Zr", "Zr", "Zr", "Ga", "Ga", "Ga", "Ga", "Ga", "Al", "Al", "Al", "Al", "Al", "Al", "Al", "Al", "Al", "N", "N", "N", "N", "N", "N", "N", "N", "N", "Al", "Al", "Al", "Al", "Al", "Al", "Al", "Al", "Al", "N", "N", "N", "N", "N", "N", "N", "N", "N", "Al", "Al", "Al", "Al", "Al", "Al", "Al", "Al", "Al", "N", "N", "N", "N", "N", "N", "N", "N", "N", "Al", "Al", "Al", "Al", "Al", "Al", "Al", "Al", "Al", "N", "N", "N", "N", "N", "N", "N", "N", "N", "Al", "Al", "Al", "Al", "Al", "Al", "Al", "Al", "Al", "N", "N", "N", "N", "N", "N", "N", "N", "N", "Al", "Al", "Al", "Al", "Al", "Al", "Al", "Al", "Al", "N", "N", "N", "N", "N", "N", "N", "N", "N", "Al", "Al", "Al", "Al", "Al", "Al", "Al", "Al", "Al", "N", "N", "N", "N", "N", "N", "N", "N", "N", "Al", "Al", "Al", "Al", "Al", "Al", "Al", "Al", "Al", "N", "N", "N", "N", "N", "N", "N", "N", "N", "Al", "Al", "Al", "Al", "Al", "Al", "Al", "Al", "Al", "N", "N", "N", "N", "N", "N", "N", "N", "N", "Zr", "Zr", "Zr", "Zr", "Zr", "Ga", "Ga", "Ga", "Ga", "Ga", "Ga", "Ga", "Ga", "Ga", "Ga", "Zr", "Zr", "Zr", "Zr", "Zr", "Zr", "Zr", "Zr", "Zr", "Zr", "Ga", "Ga", "Ga", "Ga", "Ga", "Ga", "Ga", "Ga", "Ga", "Ga", "Zr", "Zr", "Zr", "Zr", "Zr", "Zr", "Zr", "Zr", "Zr", "Zr", "Ga", "Ga", "Ga", "Ga", "Ga", "Ga", "Ga", "Ga", "Ga", "Ga"], "cartesian_positions_angstrom": [[-1.271, 5.117, -15.342], [-4.064, 9.961, -15.34], [2.457, 4.042, -15.336], [-7.792, 11.043, -15.327], [-4.992, 6.2, -15.314], [-2.702, 7.526, -13.194], [-5.484, 12.364, -13.187], [0.1, 2.713, -13.155], [1.12, 6.456, -13.074], [-6.349, 8.676, -13.041], [-3.988, 10.002, -12.617], [-1.23, 5.169, -12.61], [2.45, 3.999, -12.564], [-7.85, 11.046, -12.53], [-5.05, 6.153, -12.486], [-6.216, 10.758, -10.329], [-4.621, 8.056, -10.326], [-3.1, 5.428, -10.316], [-1.573, 2.68, -10.322], [-0.035, 5.36, -10.281], [1.604, 2.673, -10.268], [-3.139, 10.738, -10.261], [0.017, 0.041, -10.231], [-1.524, 8.08, -10.175], [-6.21, 8.948, -9.763], [1.529, 6.292, -9.757], [0.004, 3.55, -9.721], [-4.682, 11.674, -9.687], [-3.102, 8.953, -9.632], [-1.558, 6.281, -9.626], [-7.739, 11.662, -9.62], [3.119, 3.596, -9.623], [-4.632, 6.294, -9.609], [1.546, 6.285, -7.783], [-6.207, 8.963, -7.781], [0.001, 3.571, -7.772], [-4.67, 11.662, -7.755], [-3.11, 8.962, -7.727], [-1.556, 6.272, -7.725], [-7.756, 11.657, -7.721], [3.107, 3.591, -7.724], [-4.649, 6.282, -7.712], [0.01, 5.368, -7.203], [-3.104, 10.769, -7.201], [-1.562, 2.704, -7.193], [-6.205, 10.745, -7.182], [-4.668, 8.078, -7.167], [-3.104, 5.369, -7.165], [1.55, 2.694, -7.167], [-9.316, 10.758, -7.166], [-1.552, 8.069, -7.161], [-6.207, 10.753, -5.267], [-4.664, 8.075, -5.258], [-3.105, 10.764, -5.274], [-3.104, 5.372, -5.258], [-1.551, 8.069, -5.255], [-1.555, 2.696, -5.272], [0.005, 5.375, -5.276], [0.001, -0.001, -5.258], [1.551, 2.692, -5.26], [1.558, 0.895, -4.689], [-6.217, 8.965, -4.684], [-4.658, 11.653, -4.689], [-4.655, 6.278, -4.686], [-3.107, 8.97, -4.69], [-3.108, 3.581, -4.685], [-1.549, 6.272, -4.691], [3.106, 3.591, -4.69], [-0.003, 3.587, -4.688], [1.553, 0.897, -2.781], [-6.212, 8.966, -2.781], [-4.659, 11.656, -2.781], [-4.659, 6.276, -2.781], [-3.106, 8.966, -2.781], [-3.106, 3.586, -2.781], [-1.553, 6.276, -2.781], [3.106, 3.586, -2.781], [0.0, 3.586, -2.781], [-6.212, 10.759, -2.193], [-4.659, 8.069, -2.193], [-3.106, 10.759, -2.193], [-3.106, 5.38, -2.193], [-1.553, 8.069, -2.193], [-1.553, 2.69, -2.193], [0.0, 5.38, -2.193], [0.0, 0.0, -2.193], [1.553, 2.69, -2.193], [-6.212, 10.759, -0.294], [-4.659, 8.069, -0.294], [-3.106, 10.759, -0.294], [-3.106, 5.38, -0.294], [-1.553, 8.069, -0.294], [-1.553, 2.69, -0.294], [0.0, 5.38, -0.294], [0.0, 0.0, -0.294], [1.553, 2.69, -0.294], [1.553, 0.897, 0.294], [-6.212, 8.966, 0.294], [-4.659, 11.656, 0.294], [-4.659, 6.276, 0.294], [-3.106, 8.966, 0.294], [-3.106, 3.586, 0.294], [-1.553, 6.276, 0.294], [3.106, 3.586, 0.294], [0.0, 3.586, 0.294], [1.553, 0.897, 2.193], [-6.212, 8.966, 2.193], [-4.659, 11.656, 2.193], [-4.659, 6.276, 2.193], [-3.106, 8.966, 2.193], [-3.106, 3.586, 2.193], [-1.553, 6.276, 2.193], [3.106, 3.586, 2.193], [0.0, 3.586, 2.193], [-6.212, 10.759, 2.781], [-4.659, 8.069, 2.781], [-3.106, 10.759, 2.781], [-3.106, 5.38, 2.781], [-1.553, 8.069, 2.781], [-1.553, 2.69, 2.781], [0.0, 5.38, 2.781], [0.0, 0.0, 2.781], [1.553, 2.69, 2.781], [-6.21, 10.762, 4.672], [-4.661, 8.066, 4.674], [-3.109, 10.759, 4.673], [-3.1, 5.382, 4.672], [-1.549, 8.068, 4.673], [-1.556, 2.688, 4.676], [-0.001, 5.382, 4.676], [0.005, 0.003, 4.671], [1.553, 2.688, 4.676], [1.557, 0.894, 5.289], [-6.216, 8.969, 5.273], [-4.66, 11.663, 5.28], [-4.653, 6.27, 5.281], [-3.106, 8.961, 5.272], [-3.11, 3.593, 5.281], [-1.552, 6.279, 5.293], [3.109, 3.58, 5.28], [-0.003, 3.586, 5.276], [-3.11, 8.954, 7.154], [-6.225, 8.972, 7.155], [-0.013, 3.582, 7.16], [3.11, 3.571, 7.166], [-3.116, 3.601, 7.168], [-4.66, 11.672, 7.165], [-4.645, 6.265, 7.167], [-7.751, 11.654, 7.18], [-1.545, 6.287, 7.186], [-1.58, 2.675, 7.75], [-4.681, 8.06, 7.746], [-3.123, 10.746, 7.751], [1.542, 2.692, 7.771], [0.004, 5.371, 7.781], [-1.547, 8.09, 7.792], [-6.187, 10.759, 7.795], [0.019, 0.013, 7.811], [-3.084, 5.39, 7.82], [-1.657, 2.626, 9.604], [-4.758, 8.043, 9.598], [-3.166, 10.687, 9.607], [1.498, 2.701, 9.644], [0.003, 5.334, 9.66], [-1.539, 8.131, 9.685], [-6.14, 10.754, 9.69], [0.079, 0.065, 9.716], [-3.006, 5.43, 9.73], [-0.113, 3.522, 10.243], [-3.202, 8.9, 10.258], [-6.31, 8.928, 10.262], [3.084, 3.536, 10.313], [-1.426, 6.372, 10.327], [-7.627, 11.702, 10.331], [1.521, 6.295, 10.349], [-4.588, 6.293, 10.374], [-4.593, 11.725, 10.383], [0.036, 7.01, 12.049], [2.916, 2.001, 12.065], [-7.531, 9.222, 12.132], [-3.637, 7.846, 12.178], [-0.9, 3.144, 12.261], [-1.41, 9.316, 13.048], [-5.114, 10.359, 13.056], [0.475, 0.776, 13.072], [1.413, 4.441, 13.076], [-2.268, 5.534, 13.07], [-4.676, 12.294, 14.625], [-5.61, 8.503, 14.631], [-2.803, 3.672, 14.649], [-1.867, 7.442, 14.643], [0.937, 2.604, 14.688], [-3.28, 9.855, 15.269], [-6.99, 10.935, 15.289], [-0.463, 5.026, 15.296], [-4.192, 6.095, 15.296], [3.263, 3.948, 15.322], [-1.865, 7.434, 17.455], [-2.789, 3.666, 17.463], [-4.66, 12.274, 17.448], [-5.593, 8.505, 17.449], [0.933, 2.592, 17.483], [-4.193, 6.087, 18.13], [-0.463, 5.016, 18.137], [-6.99, 10.926, 18.129], [-3.264, 9.854, 18.118], [3.263, 3.937, 18.148], [-2.329, 5.554, 19.776], [1.399, 4.48, 19.785], [-5.124, 10.392, 19.768], [-1.4, 9.318, 19.766], [0.467, 0.705, 19.78], [-3.728, 7.974, 20.454], [0.001, 6.9, 20.462], [2.796, 2.052, 20.463], [-7.454, 9.046, 20.457], [-0.928, 3.134, 20.468], [-2.324, 5.553, 22.608], [1.401, 4.484, 22.612], [-5.125, 10.398, 22.601], [-1.396, 9.321, 22.596], [0.47, 0.712, 22.609], [-3.725, 7.977, 23.273], [0.0, 6.897, 23.285], [2.794, 2.057, 23.285], [-7.45, 9.054, 23.281], [-0.922, 3.14, 23.29], [-4.194, 6.098, 24.915], [-0.466, 5.02, 24.959], [-6.993, 10.937, 24.948], [-3.262, 9.857, 24.92], [3.267, 3.943, 24.921]]}, "structure_relaxed_in_r2scan": {"lattice_angstrom": [[4.659, 2.69, 0.0], [-9.318, 10.759, 0.0], [5.891, -3.622, 40.819]], "species": ["Zr", "Zr", "Zr", "Zr", "Zr", "Zr", "Zr", "Zr", "Zr", "Zr", "Ga", "Ga", "Ga", "Ga", "Ga", "Al", "Al", "Al", "Al", "Al", "Al", "Al", "Al", "Al", "N", "N", "N", "N", "N", "N", "N", "N", "N", "Al", "Al", "Al", "Al", "Al", "Al", "Al", "Al", "Al", "N", "N", "N", "N", "N", "N", "N", "N", "N", "Al", "Al", "Al", "Al", "Al", "Al", "Al", "Al", "Al", "N", "N", "N", "N", "N", "N", "N", "N", "N", "Al", "Al", "Al", "Al", "Al", "Al", "Al", "Al", "Al", "N", "N", "N", "N", "N", "N", "N", "N", "N", "Al", "Al", "Al", "Al", "Al", "Al", "Al", "Al", "Al", "N", "N", "N", "N", "N", "N", "N", "N", "N", "Al", "Al", "Al", "Al", "Al", "Al", "Al", "Al", "Al", "N", "N", "N", "N", "N", "N", "N", "N", "N", "Al", "Al", "Al", "Al", "Al", "Al", "Al", "Al", "Al", "N", "N", "N", "N", "N", "N", "N", "N", "N", "Al", "Al", "Al", "Al", "Al", "Al", "Al", "Al", "Al", "N", "N", "N", "N", "N", "N", "N", "N", "N", "Al", "Al", "Al", "Al", "Al", "Al", "Al", "Al", "Al", "N", "N", "N", "N", "N", "N", "N", "N", "N", "Zr", "Zr", "Zr", "Zr", "Zr", "Ga", "Ga", "Ga", "Ga", "Ga", "Ga", "Ga", "Ga", "Ga", "Ga", "Zr", "Zr", "Zr", "Zr", "Zr", "Zr", "Zr", "Zr", "Zr", "Zr", "Ga", "Ga", "Ga", "Ga", "Ga", "Ga", "Ga", "Ga", "Ga", "Ga", "Zr", "Zr", "Zr", "Zr", "Zr", "Zr", "Zr", "Zr", "Zr", "Zr", "Ga", "Ga", "Ga", "Ga", "Ga", "Ga", "Ga", "Ga", "Ga", "Ga"], "cartesian_positions_angstrom": [[-1.244, 5.114, -15.33], [-4.062, 9.954, -15.33], [2.5, 4.062, -15.323], [-7.75, 11.078, -15.317], [-4.962, 6.228, -15.322], [-2.756, 7.487, -13.164], [-5.445, 12.359, -13.168], [0.164, 2.778, -13.158], [1.208, 6.475, -13.065], [-6.289, 8.725, -13.036], [-3.917, 10.025, -12.634], [-1.166, 5.214, -12.625], [2.522, 4.029, -12.582], [-7.83, 11.065, -12.543], [-5.092, 6.129, -12.51], [-6.218, 10.762, -10.317], [-4.624, 8.051, -10.322], [-3.102, 5.432, -10.313], [-1.562, 2.688, -10.316], [-0.021, 5.36, -10.287], [1.608, 2.676, -10.285], [-3.138, 10.746, -10.279], [0.02, 0.04, -10.256], [-1.529, 8.08, -10.22], [-6.208, 8.952, -9.744], [1.54, 6.297, -9.739], [0.014, 3.559, -9.702], [-4.678, 11.675, -9.677], [-3.104, 8.958, -9.64], [-1.552, 6.28, -9.634], [-7.743, 11.662, -9.62], [3.12, 3.6, -9.629], [-4.642, 6.288, -9.611], [1.548, 6.285, -7.791], [-6.21, 8.961, -7.792], [0.004, 3.573, -7.779], [-4.67, 11.662, -7.766], [-3.111, 8.96, -7.747], [-1.557, 6.274, -7.744], [-7.761, 11.655, -7.737], [3.105, 3.591, -7.742], [-4.656, 6.279, -7.73], [0.008, 5.372, -7.192], [-3.106, 10.766, -7.191], [-1.56, 2.703, -7.185], [-6.208, 10.746, -7.176], [-4.669, 8.076, -7.164], [-3.106, 5.371, -7.162], [1.551, 2.691, -7.161], [-9.319, 10.759, -7.16], [-1.556, 8.068, -7.156], [-6.21, 10.753, -5.272], [-4.664, 8.073, -5.265], [-3.106, 10.763, -5.278], [-3.106, 5.374, -5.264], [-1.555, 8.068, -5.261], [-1.556, 2.695, -5.276], [0.004, 5.376, -5.279], [-0.001, -0.002, -5.263], [1.55, 2.691, -5.264], [1.556, 0.895, -4.684], [-6.216, 8.965, -4.679], [-4.66, 11.653, -4.683], [-4.658, 6.277, -4.682], [-3.108, 8.97, -4.684], [-3.108, 3.583, -4.681], [-1.55, 6.272, -4.684], [3.105, 3.591, -4.684], [-0.003, 3.587, -4.683], [1.553, 0.897, -2.781], [-6.212, 8.966, -2.781], [-4.659, 11.656, -2.781], [-4.659, 6.276, -2.781], [-3.106, 8.966, -2.781], [-3.106, 3.586, -2.781], [-1.553, 6.276, -2.781], [3.106, 3.586, -2.781], [0.0, 3.586, -2.781], [-6.212, 10.759, -2.193], [-4.659, 8.069, -2.193], [-3.106, 10.759, -2.193], [-3.106, 5.38, -2.193], [-1.553, 8.069, -2.193], [-1.553, 2.69, -2.193], [0.0, 5.38, -2.193], [0.0, 0.0, -2.193], [1.553, 2.69, -2.193], [-6.212, 10.759, -0.294], [-4.659, 8.069, -0.294], [-3.106, 10.759, -0.294], [-3.106, 5.38, -0.294], [-1.553, 8.069, -0.294], [-1.553, 2.69, -0.294], [0.0, 5.38, -0.294], [0.0, 0.0, -0.294], [1.553, 2.69, -0.294], [1.553, 0.897, 0.294], [-6.212, 8.966, 0.294], [-4.659, 11.656, 0.294], [-4.659, 6.276, 0.294], [-3.106, 8.966, 0.294], [-3.106, 3.586, 0.294], [-1.553, 6.276, 0.294], [3.106, 3.586, 0.294], [0.0, 3.586, 0.294], [1.553, 0.897, 2.193], [-6.212, 8.966, 2.193], [-4.659, 11.656, 2.193], [-4.659, 6.276, 2.193], [-3.106, 8.966, 2.193], [-3.106, 3.586, 2.193], [-1.553, 6.276, 2.193], [3.106, 3.586, 2.193], [0.0, 3.586, 2.193], [-6.212, 10.759, 2.781], [-4.659, 8.069, 2.781], [-3.106, 10.759, 2.781], [-3.106, 5.38, 2.781], [-1.553, 8.069, 2.781], [-1.553, 2.69, 2.781], [0.0, 5.38, 2.781], [0.0, 0.0, 2.781], [1.553, 2.69, 2.781], [-6.211, 10.763, 4.682], [-4.661, 8.067, 4.683], [-3.108, 10.759, 4.683], [-3.1, 5.383, 4.68], [-1.55, 8.068, 4.682], [-1.555, 2.688, 4.685], [-0.001, 5.382, 4.685], [0.005, 0.002, 4.68], [1.554, 2.688, 4.684], [1.557, 0.896, 5.28], [-6.215, 8.97, 5.264], [-4.66, 11.663, 5.27], [-4.653, 6.271, 5.269], [-3.105, 8.962, 5.262], [-3.108, 3.593, 5.267], [-1.55, 6.279, 5.282], [3.11, 3.581, 5.268], [-0.001, 3.586, 5.266], [-3.109, 8.954, 7.159], [-6.224, 8.972, 7.163], [-0.006, 3.583, 7.166], [3.113, 3.571, 7.168], [-3.113, 3.602, 7.167], [-4.659, 11.674, 7.173], [-4.644, 6.264, 7.17], [-7.749, 11.655, 7.19], [-1.543, 6.288, 7.195], [-1.576, 2.676, 7.72], [-4.678, 8.058, 7.721], [-3.122, 10.747, 7.724], [1.548, 2.694, 7.753], [0.01, 5.373, 7.753], [-1.545, 8.092, 7.769], [-6.186, 10.76, 7.774], [0.018, 0.016, 7.791], [-3.084, 5.389, 7.795], [-1.647, 2.638, 9.586], [-4.753, 8.044, 9.593], [-3.161, 10.691, 9.601], [1.507, 2.708, 9.651], [0.013, 5.343, 9.657], [-1.541, 8.125, 9.686], [-6.142, 10.761, 9.696], [0.075, 0.062, 9.725], [-3.007, 5.426, 9.734], [-0.106, 3.532, 10.197], [-3.198, 8.903, 10.216], [-6.302, 8.932, 10.218], [3.092, 3.558, 10.292], [-1.431, 6.361, 10.27], [-7.638, 11.7, 10.293], [1.539, 6.293, 10.315], [-4.589, 6.287, 10.336], [-4.592, 11.72, 10.328], [0.011, 7.039, 12.079], [2.891, 2.025, 12.107], [-7.526, 9.238, 12.134], [-3.65, 7.867, 12.184], [-0.909, 3.13, 12.237], [-1.42, 9.329, 13.052], [-5.093, 10.367, 13.044], [0.469, 0.766, 13.094], [1.397, 4.427, 13.054], [-2.274, 5.547, 13.074], [-4.679, 12.288, 14.629], [-5.602, 8.514, 14.616], [-2.819, 3.67, 14.614], [-1.869, 7.449, 14.637], [0.932, 2.604, 14.675], [-3.277, 9.872, 15.268], [-6.993, 10.927, 15.286], [-0.475, 5.019, 15.279], [-4.198, 6.094, 15.286], [3.254, 3.954, 15.302], [-1.871, 7.425, 17.458], [-2.804, 3.659, 17.442], [-4.671, 12.267, 17.452], [-5.598, 8.503, 17.439], [0.925, 2.582, 17.473], [-4.2, 6.082, 18.112], [-0.476, 5.004, 18.113], [-6.999, 10.918, 18.117], [-3.27, 9.85, 18.106], [3.252, 3.934, 18.126], [-2.337, 5.546, 19.746], [1.386, 4.474, 19.75], [-5.131, 10.39, 19.742], [-1.402, 9.318, 19.738], [0.46, 0.704, 19.755], [-3.729, 7.971, 20.39], [-0.011, 6.898, 20.402], [2.785, 2.053, 20.404], [-7.461, 9.047, 20.4], [-0.942, 3.128, 20.405], [-2.341, 5.54, 22.575], [1.386, 4.472, 22.577], [-5.132, 10.385, 22.569], [-1.392, 9.325, 22.565], [0.457, 0.711, 22.582], [-3.718, 7.973, 23.209], [-0.018, 6.89, 23.225], [2.785, 2.047, 23.223], [-7.459, 9.049, 23.222], [-0.937, 3.127, 23.228], [-4.186, 6.094, 24.847], [-0.496, 5.002, 24.886], [-7.006, 10.925, 24.876], [-3.258, 9.853, 24.847], [3.26, 3.934, 24.858]]}}, {"contact_face": "(001)", "contact_strains_percent": [-1.8, -5.5], "area_angstrom2": 41.8, "formula": "Al45Ga21N45Zr21", "electron_barrier_eV": 2.67, "hole_barrier_eV": 2.94, "interface_energy_J_per_m2": 1.93, "rough_electron_barrier_at_the_opposite_face_eV": 2.44, "k_mesh": [6, 4, 1], "largest_force_eV_per_angstrom": 0.022, "relaxation_settled": true, "thickest_mixed_layer_angstrom": 0.0, "contact_atoms": 42, "contact_atoms_over_3.6_angstrom_from_the_semiconductors": 30, "structure_from_the_learned_potential": {"lattice_angstrom": [[4.659, 2.69, 0.0], [-6.212, 5.38, 0.0], [4.001, -0.291, 41.447]], "species": ["Zr", "Zr", "Zr", "Zr", "Zr", "Zr", "Ga", "Ga", "Ga", "Al", "Al", "Al", "Al", "Al", "N", "N", "N", "N", "N", "Al", "Al", "Al", "Al", "Al", "N", "N", "N", "N", "N", "Al", "Al", "Al", "Al", "Al", "N", "N", "N", "N", "N", "Al", "Al", "Al", "Al", "Al", "N", "N", "N", "N", "N", "Al", "Al", "Al", "Al", "Al", "N", "N", "N", "N", "N", "Al", "Al", "Al", "Al", "Al", "N", "N", "N", "N", "N", "Al", "Al", "Al", "Al", "Al", "N", "N", "N", "N", "N", "Al", "Al", "Al", "Al", "Al", "N", "N", "N", "N", "N", "Al", "Al", "Al", "Al", "Al", "N", "N", "N", "N", "N", "Zr", "Zr", "Zr", "Ga", "Ga", "Ga", "Ga", "Ga", "Ga", "Zr", "Zr", "Zr", "Zr", "Zr", "Zr", "Ga", "Ga", "Ga", "Ga", "Ga", "Ga", "Zr", "Zr", "Zr", "Zr", "Zr", "Zr", "Ga", "Ga", "Ga", "Ga", "Ga", "Ga"], "cartesian_positions_angstrom": [[3.559, 2.065, -15.405], [-3.695, 3.849, -15.396], [-0.077, 2.963, -15.394], [2.224, 4.283, -13.371], [-1.399, 5.181, -13.366], [1.303, 0.761, -13.218], [3.644, 2.118, -12.627], [-3.733, 3.813, -12.555], [-0.127, 2.943, -12.551], [1.555, 2.688, -10.332], [-3.105, 5.381, -10.333], [4.634, 2.675, -10.256], [0.03, 5.37, -10.24], [-1.547, 2.718, -10.237], [1.544, 0.891, -9.735], [-1.55, 6.251, -9.674], [3.086, 3.6, -9.673], [0.02, 3.588, -9.636], [-3.094, 3.602, -9.635], [1.554, 0.898, -7.773], [-1.554, 6.265, -7.748], [3.096, 3.59, -7.747], [0.008, 3.586, -7.724], [-3.103, 3.594, -7.724], [-6.21, 5.38, -7.204], [1.557, 2.679, -7.177], [-3.113, 5.388, -7.177], [-1.55, 2.689, -7.168], [0.001, 5.381, -7.168], [-3.108, 5.384, -5.264], [-1.552, 2.688, -5.257], [-0.0, 5.38, -5.257], [0.002, 0.0, -5.276], [1.556, 2.685, -5.263], [1.55, 0.894, -4.687], [-3.106, 3.589, -4.688], [-1.554, 6.279, -4.69], [3.108, 3.583, -4.69], [0.003, 3.585, -4.688], [1.553, 0.897, -2.781], [-3.106, 3.586, -2.781], [-1.553, 6.276, -2.781], [3.106, 3.586, -2.781], [0.0, 3.586, -2.781], [-3.106, 5.38, -2.193], [-1.553, 2.69, -2.193], [0.0, 5.38, -2.193], [0.0, 0.0, -2.193], [1.553, 2.69, -2.193], [-3.106, 5.38, -0.294], [-1.553, 2.69, -0.294], [0.0, 5.38, -0.294], [0.0, 0.0, -0.294], [1.553, 2.69, -0.294], [1.553, 0.897, 0.294], [-3.106, 3.586, 0.294], [-1.553, 6.276, 0.294], [3.106, 3.586, 0.294], [0.0, 3.586, 0.294], [1.553, 0.897, 2.193], [-3.106, 3.586, 2.193], [-1.553, 6.276, 2.193], [3.106, 3.586, 2.193], [0.0, 3.586, 2.193], [-3.106, 5.38, 2.781], [-1.553, 2.69, 2.781], [0.0, 5.38, 2.781], [0.0, 0.0, 2.781], [1.553, 2.69, 2.781], [-3.11, 5.38, 4.673], [-1.549, 2.686, 4.674], [-0.002, 5.376, 4.673], [0.0, 0.006, 4.674], [1.559, 2.693, 4.673], [1.55, 0.904, 5.284], [-3.106, 3.581, 5.271], [-1.558, 6.28, 5.271], [3.109, 3.587, 5.3], [0.005, 3.579, 5.281], [-1.568, 6.282, 7.15], [-3.112, 3.573, 7.15], [0.012, 3.57, 7.166], [1.548, 0.918, 7.171], [3.12, 3.593, 7.196], [-0.025, 5.366, 7.738], [-3.125, 5.368, 7.743], [-1.552, 2.707, 7.795], [-6.191, 5.375, 7.802], [1.574, 2.706, 7.828], [-0.107, 5.332, 9.586], [-3.186, 5.311, 9.595], [-1.567, 2.742, 9.683], [-6.151, 5.36, 9.695], [1.655, 2.757, 9.743], [-3.225, 3.526, 10.251], [-1.654, 6.216, 10.274], [3.255, 3.668, 10.333], [0.041, 3.588, 10.383], [1.603, 0.954, 10.383], [-0.12, 1.814, 12.094], [-2.806, 6.326, 12.196], [0.853, 5.337, 12.224], [-1.525, 4.017, 13.161], [-5.127, 4.906, 13.166], [2.156, 3.146, 13.207], [0.297, 3.553, 14.745], [-3.323, 4.456, 14.765], [3.944, 2.651, 14.774], [-2.024, 2.212, 15.543], [1.602, 1.322, 15.558], [-0.987, 5.791, 15.562], [-3.317, 4.458, 17.61], [0.307, 3.561, 17.603], [3.932, 2.665, 17.613], [1.602, 1.322, 18.41], [-0.984, 5.803, 18.411], [-2.023, 2.218, 18.403], [-5.127, 4.908, 20.019], [-1.506, 4.011, 20.018], [2.118, 3.116, 20.016], [-2.799, 6.254, 20.811], [0.823, 5.356, 20.811], [-0.212, 1.77, 20.806], [2.117, 3.115, 22.866], [-5.124, 4.907, 22.872], [-1.508, 4.013, 22.873], [-0.212, 1.769, 23.647], [-2.79, 6.257, 23.661], [0.818, 5.355, 23.661], [1.599, 1.321, 25.254], [-0.983, 5.81, 25.301], [-2.023, 2.218, 25.255]]}, "structure_relaxed_in_r2scan": {"lattice_angstrom": [[4.659, 2.69, 0.0], [-6.212, 5.38, 0.0], [3.94, -0.336, 41.266]], "species": ["Zr", "Zr", "Zr", "Zr", "Zr", "Zr", "Ga", "Ga", "Ga", "Al", "Al", "Al", "Al", "Al", "N", "N", "N", "N", "N", "Al", "Al", "Al", "Al", "Al", "N", "N", "N", "N", "N", "Al", "Al", "Al", "Al", "Al", "N", "N", "N", "N", "N", "Al", "Al", "Al", "Al", "Al", "N", "N", "N", "N", "N", "Al", "Al", "Al", "Al", "Al", "N", "N", "N", "N", "N", "Al", "Al", "Al", "Al", "Al", "N", "N", "N", "N", "N", "Al", "Al", "Al", "Al", "Al", "N", "N", "N", "N", "N", "Al", "Al", "Al", "Al", "Al", "N", "N", "N", "N", "N", "Al", "Al", "Al", "Al", "Al", "N", "N", "N", "N", "N", "Zr", "Zr", "Zr", "Ga", "Ga", "Ga", "Ga", "Ga", "Ga", "Zr", "Zr", "Zr", "Zr", "Zr", "Zr", "Ga", "Ga", "Ga", "Ga", "Ga", "Ga", "Zr", "Zr", "Zr", "Zr", "Zr", "Zr", "Ga", "Ga", "Ga", "Ga", "Ga", "Ga"], "cartesian_positions_angstrom": [[3.593, 2.094, -15.367], [-3.623, 3.893, -15.341], [-0.004, 3.008, -15.342], [2.28, 4.324, -13.297], [-1.341, 5.218, -13.307], [1.388, 0.818, -13.135], [3.749, 2.176, -12.649], [-3.692, 3.855, -12.549], [-0.083, 2.966, -12.541], [1.552, 2.692, -10.317], [-3.104, 5.376, -10.319], [4.647, 2.683, -10.275], [0.032, 5.369, -10.264], [-1.544, 2.72, -10.262], [1.553, 0.896, -9.707], [-1.547, 6.256, -9.677], [3.092, 3.599, -9.674], [0.016, 3.589, -9.63], [-3.095, 3.598, -9.632], [1.552, 0.896, -7.778], [-1.555, 6.265, -7.768], [3.095, 3.589, -7.766], [0.002, 3.584, -7.74], [-3.107, 3.589, -7.742], [-6.214, 5.378, -7.192], [1.554, 2.681, -7.17], [-3.112, 5.385, -7.171], [-1.555, 2.687, -7.162], [-0.003, 5.38, -7.162], [-3.109, 5.382, -5.27], [-1.554, 2.687, -5.264], [-0.003, 5.38, -5.264], [-0.001, -0.001, -5.28], [1.553, 2.685, -5.269], [1.549, 0.894, -4.682], [-3.107, 3.587, -4.681], [-1.556, 6.278, -4.683], [3.106, 3.583, -4.683], [0.0, 3.585, -4.681], [1.553, 0.897, -2.781], [-3.106, 3.586, -2.781], [-1.553, 6.276, -2.781], [3.106, 3.586, -2.781], [0.0, 3.586, -2.781], [-3.106, 5.38, -2.193], [-1.553, 2.69, -2.193], [0.0, 5.38, -2.193], [0.0, 0.0, -2.193], [1.553, 2.69, -2.193], [-3.106, 5.38, -0.294], [-1.553, 2.69, -0.294], [0.0, 5.38, -0.294], [0.0, 0.0, -0.294], [1.553, 2.69, -0.294], [1.553, 0.897, 0.294], [-3.106, 3.586, 0.294], [-1.553, 6.276, 0.294], [3.106, 3.586, 0.294], [0.0, 3.586, 0.294], [1.553, 0.897, 2.193], [-3.106, 3.586, 2.193], [-1.553, 6.276, 2.193], [3.106, 3.586, 2.193], [0.0, 3.586, 2.193], [-3.106, 5.38, 2.781], [-1.553, 2.69, 2.781], [0.0, 5.38, 2.781], [0.0, 0.0, 2.781], [1.553, 2.69, 2.781], [-3.11, 5.38, 4.682], [-1.55, 2.687, 4.684], [-0.003, 5.377, 4.683], [-0.0, 0.006, 4.683], [1.56, 2.693, 4.682], [1.551, 0.904, 5.274], [-3.106, 3.583, 5.262], [-1.558, 6.281, 5.261], [3.11, 3.588, 5.288], [0.006, 3.58, 5.267], [-1.569, 6.282, 7.157], [-3.112, 3.575, 7.158], [0.014, 3.571, 7.168], [1.55, 0.916, 7.178], [3.123, 3.593, 7.205], [-0.025, 5.367, 7.71], [-3.124, 5.37, 7.729], [-1.549, 2.709, 7.764], [-6.188, 5.374, 7.782], [1.575, 2.705, 7.802], [-0.097, 5.335, 9.577], [-3.175, 5.316, 9.606], [-1.558, 2.742, 9.675], [-6.153, 5.36, 9.702], [1.651, 2.754, 9.744], [-3.213, 3.523, 10.202], [-1.638, 6.219, 10.246], [3.243, 3.668, 10.284], [0.043, 3.593, 10.332], [1.6, 0.953, 10.351], [-0.118, 1.795, 12.111], [-2.794, 6.318, 12.222], [0.848, 5.329, 12.21], [-1.522, 4.01, 13.143], [-5.117, 4.905, 13.158], [2.141, 3.145, 13.199], [0.292, 3.547, 14.749], [-3.315, 4.448, 14.75], [3.943, 2.661, 14.752], [-2.029, 2.209, 15.495], [1.607, 1.316, 15.506], [-0.992, 5.797, 15.494], [-3.325, 4.456, 17.583], [0.3, 3.558, 17.582], [3.923, 2.66, 17.585], [1.595, 1.318, 18.352], [-0.994, 5.799, 18.35], [-2.029, 2.215, 18.348], [-5.132, 4.903, 19.957], [-1.511, 4.006, 19.956], [2.117, 3.111, 19.956], [-2.802, 6.248, 20.718], [0.818, 5.351, 20.714], [-0.213, 1.766, 20.717], [2.119, 3.112, 22.797], [-5.123, 4.909, 22.804], [-1.518, 4.004, 22.803], [-0.211, 1.769, 23.546], [-2.79, 6.256, 23.556], [0.808, 5.344, 23.557], [1.608, 1.324, 25.155], [-0.999, 5.794, 25.195], [-2.024, 2.217, 25.152]]}}], "run_times": ["structure search with the learned potential PET-MAD, 2 runs (132 to 232 atoms): 1,510 to 2,018 s each on 16 vCPUs (AMD EPYC).", "r²SCAN relaxation in our DFT code, 2 runs (132 to 232 atoms): 243 to 826 s each on 16 vCPUs (AMD EPYC).", "r²SCAN single point in our DFT code (232 atoms): 855 s on 16 vCPUs (AMD EPYC).", "r²SCAN single point in our DFT code (132 atoms): 98 s on 16 vCPUs (AMD EPYC)."]}